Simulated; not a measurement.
{"formula": "Si3N4", "space_group": "Fd-3m", "property": "effective masses", "method": {"name": "r²SCAN without spin–orbit coupling or phonons, as the bare bands' conductivity masses, averaged over each edge's carriers at 300 K", "program": "The DFT code and BoltzTraP2 26.3.1", "known_error": "In our tests against HSE06 with spin–orbit coupling, r²SCAN's mean masses were 8% off for the electrons of 12 semiconductors and 13% off for the holes of nine, which were mostly too light."}, "notes": ["The distance to the next band is the least at one k-point, among the states within 0.1 eV of the edge.", "Coordinates of k are in the reciprocal axes of the conventional cell.", "The remaining notes are on the crystal's structure and ground state.", "The gap in r²SCAN is typically 20 to 30% too narrow, by our tests."], "structure": {"origin_choice": 2, "cell": {"a": 7.73}, "sites": [["Si", "8a", 0.125, 0.125, 0.125], ["Si", "16d", 0.5, 0.5, 0.5], ["N", "32e", 0.2574, 0.2574, 0.2574]], "relaxed_in": "r²SCAN", "starting_structure": "a calculated one from the Open Quantum Materials Database"}, "values": {"electron_mass_mₑ": 0.4, "electron_density_of_states_mass_mₑ": 0.83, "effective_density_of_conduction_states_at_300_K_per_cm3": 1.9e+19, "conduction_bottom_at": "Γ", "distance_to_the_next_conduction_band_eV": 0.0, "hole_mass_mₑ": 0.88, "hole_density_of_states_mass_mₑ": 7.1, "effective_density_of_valence_states_at_300_K_per_cm3": 4.8e+20, "valence_top_at": "near k = (0.29, 0.29, 0)", "distance_to_the_next_valence_band_eV": 0.0}, "measured": ["Measured on Si3N4 (amorphous): electron mass 0.5 m_e (film, approximate value)."], "ground_state": {"method": "r²SCAN", "program": "dft", "energy_above_hull_meV_per_atom": 161, "magnetic_order": "none"}, "notes_on_the_results": {"notes": ["Three bands meet at the conduction bottom.", "The remaining notes are on the crystal's structure and ground state.", "The crystal lies 161 meV per atom above another structure of this formula, a measured one (COD 2102550) in space group P6_3/m."]}, "run_times": {"this_property": ["r²SCAN single point with band energies, 3 runs (14 atoms, 5×5×5 k-mesh): from 2 s (bands at 1 k-point) to 6 s (bands at 116 k-points) on 4 vCPUs (AMD EPYC), summing to 11 s.", "r²SCAN single point with band energies, 4 runs (14 atoms, 5×5×5 k-mesh): from 4 s to 9 s (both of those: bands at 320 k-points) on 16 vCPUs (AMD EPYC), summing to 28 s.", "BoltzTraP2, band interpolation and Boltzmann transport (14 atoms, 9 bands, 610 irreducible k-points): 23 s on 4 vCPUs (AMD EPYC).", "Together these used 9.7 vCPU-minutes."]}}